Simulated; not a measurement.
{"film": "Al3Sc", "face": "Al₃Sc(111)", "precursor": "Sc(Me-amd)3", "co_reactants": ["Al(CH3)2Cl", "H2"], "abbreviations": {"HMe-amd": "N,N'-dimethylacetamidine, C4H10N2", "Me-amd": "N,N'-dimethylacetamidinate, C4H9N2"}, "about": "A calculated cycle of thermal atomic layer deposition (ALD), in growth on one face of the film itself, so it says nothing of nucleation on another material. Its values are calculated, and use a measurement only where they say so. The precursor and the process may never have been tried, and volatility wasn't calculated. * marks an adsorbed species, (g) a gas and (s) a solid. Formulas show which atoms are joined, and no multiple bonds.", "caveat": "In rev-vdW-DF2's tests of this slab with Cl, CO and an adatom, a finer k-mesh than the energies' moved an energy of adsorption by up to 0.03 eV (2.3%), a wider cell (where the site was the same) by 0.04 eV (2.8%), and more held layers by 0.11 eV (7.6%), where the percentages are of those energies' mean size.", "series": ["Thermal ALD on Al₃Sc(111) with Al(CH3)2Cl and then H2, in which the metal's precursor changes", "Thermal ALD on Al₃Sc(111) from Sc(Me-amd)3, in which the co-reactant changes", "Thermal ALD from Sc(Me-amd)3 and Al(CH3)2Cl and then H2, in which the film or its face changes"], "conditions": "Sc(Me-amd)3 at 10 Pa for 2 s, then Al(CH3)2Cl at 100 Pa for 10 s, then H2 at 100 Pa for 10 s, each followed by 5 s in vacuum. Single Al(CH3)2Cl units are in equilibrium with larger molecules, which are taken to land as such units with no barrier.", "method": {"slab": "The slab was cut from the crystal at rev-vdW-DF2's lattice (a = 4.094 Å), and is 7.3 Å thick, with its lowest 50% of atoms held and Al and Sc outermost. In rev-vdW-DF2 it had the lowest surface energy of 9 endings of 5 low-index faces that aren't polar, each in its smallest cell, at chemical potentials midway between those of the film's equilibria with its two neighbouring solids.", "dft": "Plane-wave PAW DFT in our DFT code. Each adsorbed fragment and each step was calculated alone on a slab about 11 to 14 Å wide. Learned potentials proposed poses and paths, and rev-vdW-DF2 gave the structures and the adsorbates' harmonic vibrations. r²SCAN+rVV10, optB88-vdW and RPBE are single points on those. optB88-vdW is close kin to rev-vdW-DF2, so their agreement shows little. RPBE has no dispersion, and can leave a molecule unbound on those structures, which acts as a false barrier to its landing, so its kinetics means little for bulky precursors.", "network": "The steps were listed by rule: the loss of each ligand, the scissions of small fragments, chosen transfers of H and of ligands, and the ways to volatile products. A step outside that list may be faster. A metal complex or silane that any of our cycles doses is taken only in the pose in which it lands, even where a step makes it on the face. Some have a form that is lower by 0.2 to about 2 eV, so such a step can be far too slow. A larger ligand breaks down only by the one or two routes that a rough search with the learned potential PET-MAD found easiest, and takes H in one order. That choice matters: for one Ru precursor, adding other cycles' carbon fragments cut the growth 7 to 600 times, and the precursor's own deposition thousands of times. The co-reactant by itself runs on all this cycle's steps, which depend on the precursor's ligands, so its own deposit, and whether growth counts as self-limited, can differ greatly between cycles on one face.", "rates": "Harmonic transition-state theory, on the adsorbates' own modes less a saddle's lowest, with those under 50 cm⁻¹ raised to that, and ideal gases with their full entropy. There's no tunnelling, and equivalent paths count once. Diffusion and a molecule's landing in its adsorbed state are assumed to have no barrier. An atom joins or leaves a solid, with no barrier, as a bare adatom. On a flat face a lone one usually lies well above the solid, so the last ligand may leave more easily at a real step or island. A metal atom can also do so with one of the face's O, as at a kink, and in a further run with one halogen. Either can give etching, which may or may not be real. Where DFT's layers of a compound film's own elements, or of Al or Zn, gather into islands, atoms also pass straight between those and the solids, which can speed etching as well as growth, though a step's values are a lone adatom's. Other atoms first have to leave theirs.", "simulation": "Our own mean-field rate equations, with 15 sites a nm² and nothing fitted to measurements, ran from the clean face for up to 100 cycles. Residues can go on building up for thousands, so even a growth that isn't marked as still changing may later fall, or stop. By-products never return, one with a metal, Si or B but no C or H leaves no faster than its vapour pressure in that functional allows (where it isn't also a reactant, and the calculated solids and 100 Pa of O2 can make it up; RPBE's is often many powers of ten above the others', and can give false etching), and the face keeps its structure. In a cycle, residues stay on top and block the face, and a solid that their chemical potentials favour is only noted. The precursor was also run by itself, on the steps that all its cycles on this face share, and once more with its metal's carbides, nitrides, oxides and phosphides free to grow and one atomic layer of the film within reach. Any carbon of its own can also become graphite, with no barrier, in a third such run, and in no other. In those three its own O, and its N except on a nitride, are crowded as its other fragments are. No other solid has a surface of its own, so the model can miss the growth of an oxide that ends a real window. The cycles ended sooner only where they repeated exactly, or were very slow to integrate. Any others are marked as still changing if their deposit varied by over 5% plus 0.005 atoms a nm² in the last 30, unless they swing. A swing's mean can depend on the time steps. The metal and each calculated compound of the film's two elements can grow, with no barrier to nucleation or to mixing, though a bare metal atom reaches a compound only through its pure solid, and one atomic layer of the earlier film can react in each cycle, or in the whole of a reactant's run by itself. Many windows rest on that depth. Bare foreign adatoms that are under 1e-20 a site name no solid, unless the face also holds islands of them, or bare carbon chains.", "crowding": "A fragment's binding weakens as in DFT's layers of it, or of one with the same two or more atoms other than H, and steeply beyond the densest, which a small cell can make too sharp for a large ligand. Any other, and NH3, is raised by the layer's spreading pressure times its van der Waals footprint, and if it's volatile by at most its binding. Any attraction in DFT's layers is left out, unless single atoms gather into islands. A gas with a calculated vapour pressure counts as volatile above 1e-4 Pa, a sharp switch that can itself start or stop the growth. Only this cycle's own layers lend their curves, so another cycle on this face may crowd the same fragment differently. A molecule that may lie on top of the layer takes almost no room, so one that evaporates slowly can pile up past a layer. A metal complex's saddle is raised as its reactants are, and any other by the mean of its two sides. There are no hydrogen bonds between unlike species, so NH3 and H2O are hindered too much. In 5678 of our rev-vdW-DF2 calculations of a fragment or a saddle in a layer of another, made after this rule was chosen, the mean rise was 0.52 eV, and 0.80 eV by this rule, whose mean error was 0.50 eV (77% of the rises' mean size). 40% of those layers were of O, CO, Cl or F, and 75% on pure metals. A full layer can jam, since a step's products need their whole size in it, which can give a false lack of growth. Growth can be very sensitive to those sizes: making one residue 7% smaller cut one cycle's a hundredfold, and giving fragments that differ only in H their own sizes, in place of one, moved some onsets by over 200 K, in several functionals alike. The model also assumes that H crowds only H, that bare metal atoms crowd only each other, that a co-reactant's own O, N, halogen, Si, B, Al or Zn species crowd only each other (but for O beside a halide or oxide precursor), and that all the rest crowd each other. In DFT's layers those groups do crowd each other. The assumption stands in for a real layer's defects and for reactions on top of it, so the groups' amounts can add up to more than a real face holds. One further run has a single group. Where a layer was calculated in two cells, and its lone fragment binds more strongly in the wider one than in the narrower, that gain is left out, as is any smaller repulsion."}, "checks_against_measurements": ["This model missed our pass mark against published processes (70% of each outcome right, and temperatures within 50 K, better than guessing their median and 75% in order). So did an earlier version, whose cases guided its changes. It ran at its own doses, on flat faces, and is fitted to no case, but wasn't built blind to any. Growth counted, self-limited or not, at any temperature that the paper tried, unless one foreign solid stayed favoured. The figures are rev-vdW-DF2's. Its new cases are too few for a pass. Of 6 processes that grew the metal, it grew it in 3, but all of those are just old cases with one more dose. In 6 that grew an oxide or a nitride, it grew no metal, but nothing else either. For 7 precursors, its temperatures of decomposition were a mean 219 K from the published ones (42% of the absolute temperature; +162 K with its sign), or 120 K (23%; +40 K) if their carbon can become graphite, against 85 K for guessing their median. Many of the published ones are only upper bounds, and one is disputed. On the old cases, which are no test of the changes, it grew the metal in 19 of the 24 that did (RPBE in 4, and rev-vdW-DF2 in 2 if every adsorbate crowds every other), and wrongly in 3 of the 11 that didn't. It was off by 78 K (16%; +58 K) in 18 lowest reported temperatures of growth, against 47 K for guessing, and by 267 K (50%; +255 K) in 8 of decomposition, or 126 K (24%; +37 K) with graphite, against 86 K. Temperatures outside 50 to 650 °C count as those ends, and without graphite 9 of the 15 precursors didn't decompose below 650 °C. Most of the processes that grew the metal burn the ligands of Ru, Rh or Ir, and none confirms the model's growth from a chloride, or of a silicide or an aluminide.", "Against the tabulated enthalpies of 26 whole reactions of 12 precursors (halides, carbonyls and RuO₄), for each molecule of precursor, the mean absolute error was 1.57 eV (47% of the mean size) in rev-vdW-DF2, 1.59 (47%) in r²SCAN+rVV10, 1.94 (57%) in optB88-vdW and 1.76 (52%) in RPBE. Every one was too far uphill in every method, so the methods' spread doesn't show this error. VASP repeated three of them in all but RPBE, and was a further 0.05 to 0.36 eV uphill (2% to 13% of the error). In rev-vdW-DF2, 93 differences between them of over 0.3 eV (5.1 on average) were 15% off, and 95% had the right sign. So rev-vdW-DF2 missed our pass mark (0.5 eV and 15%). For 3 that burn two precursors' ligands, the mean absolute error was 5.53 eV (8.9% of the mean size) in rev-vdW-DF2, 4.46 (7.1%) in r²SCAN+rVV10, 5.67 (9.1%) in optB88-vdW and 4.88 (7.8%) in RPBE. So rev-vdW-DF2 missed our pass mark (the same).", "Against 15 barriers of small molecules on Ru, Rh, Ir and NiAl, derived from measurements (three are those of functionals that match molecular beams, one of them RPBE), the mean absolute error was 0.41 eV (46% of the mean size) in rev-vdW-DF2, 0.50 (55%) in r²SCAN+rVV10, 0.35 (39%) in optB88-vdW and 0.16 (18%) in RPBE. On average rev-vdW-DF2 put the 7 from the gas 0.56 eV (77%) too low, the 5 splittings on the surface 0.29 eV (31%) too low and the 3 recombinations 0.28 eV (22%) too high. In rev-vdW-DF2, 29 differences between them of over 0.2 eV (0.87 on average) were 58% off, and 86% had the right sign. So rev-vdW-DF2 missed our pass mark (0.2 eV and 25%, with differences under 50% off and 85% right in sign). RPBE met it. Trends between faces are barely tested. No measured case had a halogen, a precursor or a large ligand, or was on Mo or a silicide.", "Against 9 binding energies of H, O and small molecules on Ru, Rh and Ir, derived from measurements, the mean absolute error was 0.33 eV (29% of the mean size) in rev-vdW-DF2, 0.49 (43%) in r²SCAN+rVV10, 0.33 (29%) in optB88-vdW and 0.29 (25%) in RPBE. In rev-vdW-DF2, all of them were too strong. RPBE's error is mostly that of NH₃ and two alkanes, which it binds too weakly or not at all. In rev-vdW-DF2, 7 differences between them of over 0.2 eV (0.61 on average) were 25% off, and 100% had the right sign. So rev-vdW-DF2 missed our pass mark (0.2 eV and 25%, with differences under 50% off and 85% right in sign). Trends between faces are barely tested. No measured case had a halogen, a precursor or a large ligand, or was on Mo or a compound."], "this_network": {"fragments": 80, "steps": {"with a saddle": 121, "with no saddle on their lowest proposed path": 4, "with an estimated top": 2, "dropped, since a fragment of theirs falls apart by itself": 1}, "layers": 17}, "how_steps_are_given": "Each functional's list is the reaction energy and the barrier (electronic, in eV), and log10 of the rate constant per second at 200, 300 and 400 °C. All are for the bare face, and count from reactants that lie apart, so crowding changes them. A rate is the constant times each reactant's coverage, and a landing's is for one site at its dose's pressure. The bonds and the prefactor are rev-vdW-DF2's, and the prefactor goes with the electronic barrier at 300 °C. The lists of fastest steps rank only scissions, chosen transfers and desorption, and not additions or most other reverse steps, which may be faster.", "cycle": {"simulation": "rev-vdW-DF2's at 400 °C", "outcome": "the cycles deposit an excess of the co-reactant's metal, with solid AlN favoured; the co-reactant by itself, from the clean face, goes on depositing its own metal", "route": "A closed route for one unit of film, which doesn't run at any useful rate. It's pieced together from the commonest steps in any of that simulation's cycles, with a preference for taking up a co-reactant and for ordinary by-products. On balance this route takes up no H2.", "net": {"reaction": "Sc(Me-amd)3(g) + 3 [Al(CH3)2Cl]2(g) → Al3Sc(s) + 3 Al(CH3)Cl2(g) + 3 CH3CHNCH3(g) + 9/2 C2H4(g) + 3 HCN(g) + 6 H2(g)", "electronic energy, and free energy at 200, 300 and 400 °C with each gas at 1 bar, in eV": {"rev-vdW-DF2": [17.12, 5.4, 3.32, 1.24], "r²SCAN+rVV10": [19.02, 7.3, 5.22, 3.15], "optB88-vdW": [17.6, 5.88, 3.79, 1.72], "RPBE": [14.29, 2.57, 0.48, -1.59]}, "agreement": "The functionals agree on the sign at 300 °C, where they differ by up to 4.74 eV, or 148% of its mean size.", "by_other_methods": {"about": "Enthalpy at 298 K, partly from measurement. The gases and the solid's free atoms are in each method, in Gaussians, with rev-vdW-DF2's vibrations. The atoms condense by their elements' measured enthalpies of sublimation (CRC Handbook, 2000), and a compound forms from its elements in rev-vdW-DF2. It has no spin–orbit coupling, whose lowering of a heavy atom would put deposition further downhill. No rate or simulation uses it. Against the tabulated enthalpies of 12 reductions of gaseous halides and oxides by H₂, the mean absolute error was 0.46 eV (20% of the mean size) in ωB97M-V, 0.55 (23%) in ωB97M(2) and 0.35 (15%) in CCSD(T). So ωB97M-V missed our pass mark (0.5 eV and 15%). On the 26 reactions by which the slabs' methods were checked, the mean absolute error was 0.72 eV (21% of the mean size) in ωB97M-V, 0.85 (25%) in ωB97M(2) and 0.32 (9.4%) in CCSD(T). On the 3 that burn ligands, the mean absolute error was 1.68 eV (2.7% of the mean size) in ωB97M-V, 1.68 (2.7%) in ωB97M(2) and 0.32 (2.1%) in CCSD(T) (on the 1 that gave a value). No scored case had Rh or Ir.", "enthalpy_at_25_°C_eV": {"ωB97M-V": 16.53, "ωB97M(2)": 16.16}}}, "doses": [{"dose": "Sc(Me-amd)3", "sum": "Sc(Me-amd)3(g) + 3 Al* → Al3Sc(s) + 3 CH3CHNCH3(g) + 3 HCN(g) + 3/2 H2(g)", "steps": [{"step": "Sc(Me-amd)3(g) → Sc(Me-amd)3*", "rev-vdW-DF2": [-2.61, 0.0, 3.7, 3.6, 3.6], "r²SCAN+rVV10": [-2.73, 0.0, 3.7, 3.6, 3.6], "optB88-vdW": [-2.78, 0.0, 3.7, 3.6, 3.6], "RPBE": [0.24, 0.24, -9.2, -8.5, -8.0]}, {"step": "Sc(Me-amd)3* → Sc(Me-amd)2* + Me-amd*", "rev-vdW-DF2": [-0.33, 0.18, 10.2, 10.6, 10.8], "r²SCAN+rVV10": [-0.36, 0.21, 9.9, 10.3, 10.6], "optB88-vdW": [-0.28, 0.17, 10.3, 10.6, 10.8], "RPBE": [-0.38, 0.14, 10.6, 10.9, 11.1], "bonds_at_the_saddle": "Sc–N 2.79 Å", "log10_prefactor": 12.1}, {"step": "Sc(Me-amd)2* → Sc(CH3NC(CH3)NCH2)(Me-amd)* + H*", "rev-vdW-DF2": [-0.01, 0.93, 5.0, 6.4, 7.4], "r²SCAN+rVV10": [-0.04, 1.0, 4.2, 5.7, 6.8], "optB88-vdW": [0.01, 0.98, 4.3, 5.9, 6.9], "RPBE": [0.13, 1.08, 3.3, 5.0, 6.2], "bonds_at_the_saddle": "C–H 1.79 Å", "log10_prefactor": 14.5}, {"step": "Sc(CH3NC(CH3)NCH2)(Me-amd)* → Sc(Me-amd)* + CH3NC(CH3)NCH2*", "rev-vdW-DF2": [0.49, 0.91, 1.3, 2.9, 4.1], "r²SCAN+rVV10": [0.42, 0.91, 1.2, 2.9, 4.1], "optB88-vdW": [0.55, 0.92, 1.1, 2.8, 4.0], "RPBE": [0.59, 1.4, -3.9, -1.4, 0.4], "bonds_at_the_saddle": "Sc–N 3.19 Å", "log10_prefactor": 10.9}, {"step": "Sc(Me-amd)* → Sc(CH3NC(CH3)NCH2)* + H*", "rev-vdW-DF2": [0.07, 0.98, 3.4, 4.9, 6.0], "r²SCAN+rVV10": [0.07, 1.09, 2.2, 3.9, 5.2], "optB88-vdW": [0.08, 1.01, 3.1, 4.7, 5.8], "RPBE": [0.46, 1.22, 0.9, 2.8, 4.2], "bonds_at_the_saddle": "C–H 1.81 Å", "log10_prefactor": 13.5}, {"step": "Sc(CH3NC(CH3)NCH2)* → Sc* + CH3NC(CH3)NCH2*", "note": "Its lowest proposed path had no saddle. Any further barrier is the height of a pose on that path over the lowest one.", "rev-vdW-DF2": [0.83, 1.09, 0.9, 3.0, 4.4], "r²SCAN+rVV10": [0.89, 1.22, -0.5, 1.8, 3.5], "optB88-vdW": [0.84, 1.09, 0.9, 2.9, 4.4], "RPBE": [1.03, 1.3, -1.4, 1.1, 2.8], "log10_prefactor": 12.5}, {"step": "CH3NC(CH3)NCH2* → CH3CNCH3* + CH2N*", "times": "2", "rev-vdW-DF2": [-0.19, 0.81, 4.0, 5.4, 6.4], "r²SCAN+rVV10": [-0.13, 0.91, 3.0, 4.6, 5.7], "optB88-vdW": [-0.28, 0.73, 4.9, 6.1, 7.0], "RPBE": [-0.06, 1.08, 1.2, 3.1, 4.4], "bonds_at_the_saddle": "N–C 1.89 Å", "log10_prefactor": 12.5}, {"step": "Me-amd* → CH3CNCH3* + CH3N*", "rev-vdW-DF2": [-0.94, 0.32, 9.5, 10.0, 10.4], "r²SCAN+rVV10": [-1.03, 0.29, 9.8, 10.3, 10.7], "optB88-vdW": [-0.98, 0.33, 9.4, 9.9, 10.4], "RPBE": [-1.03, 0.35, 9.2, 9.8, 10.2], "bonds_at_the_saddle": "N–C 1.80 Å", "log10_prefactor": 12.9}, {"step": "CH3N* → CH2N* + H*", "rev-vdW-DF2": [0.66, 0.95, 4.4, 5.9, 7.0], "r²SCAN+rVV10": [0.74, 1.02, 3.7, 5.3, 6.4], "optB88-vdW": [0.65, 0.98, 4.1, 5.6, 6.7], "RPBE": [0.72, 1.02, 3.6, 5.3, 6.4], "bonds_at_the_saddle": "C–H 1.79 Å", "log10_prefactor": 14.2}, {"step": "CH2N* → HCN* + H*", "times": "3", "rev-vdW-DF2": [0.25, 1.0, 3.6, 5.1, 6.3], "r²SCAN+rVV10": [0.11, 1.0, 3.5, 5.1, 6.2], "optB88-vdW": [0.2, 1.02, 3.3, 4.9, 6.1], "RPBE": [0.44, 1.08, 2.7, 4.5, 5.7], "bonds_at_the_saddle": "C–H 1.59 Å", "log10_prefactor": 13.9}, {"step": "CH3CNCH3* + H* → CH3CHNCH3*", "times": "3", "rev-vdW-DF2": [0.04, 0.54, 7.0, 8.1, 8.8], "r²SCAN+rVV10": [0.05, 0.59, 6.5, 7.6, 8.4], "optB88-vdW": [0.05, 0.57, 6.7, 7.8, 8.5], "RPBE": [0.03, 0.56, 6.8, 7.9, 8.6], "bonds_at_the_saddle": "C–H 1.59 Å", "log10_prefactor": 12.8}, {"step": "CH3CHNCH3* → CH3CHNCH3(g)", "times": "3", "rev-vdW-DF2": [1.78, 1.78, -0.1, 3.0, 5.2], "r²SCAN+rVV10": [1.93, 1.93, -1.8, 1.7, 4.1], "optB88-vdW": [1.82, 1.82, -0.6, 2.7, 4.9], "RPBE": [0.61, 0.61, 12.3, 13.1, 13.1], "log10_prefactor": 18.7}, {"step": "HCN* → HCN(g)", "times": "3", "rev-vdW-DF2": [1.74, 1.74, -1.3, 1.8, 4.1], "r²SCAN+rVV10": [1.94, 1.94, -3.4, 0.1, 2.6], "optB88-vdW": [1.8, 1.8, -2.0, 1.3, 3.6], "RPBE": [0.9, 0.9, 7.7, 9.3, 10.4], "log10_prefactor": 17.1}, {"step": "2 H* → H2*", "times": "3/2", "note": "Its top is the highest of several saddles.", "rev-vdW-DF2": [0.59, 1.05, 2.3, 4.3, 5.6], "r²SCAN+rVV10": [0.71, 1.14, 1.3, 3.5, 4.9], "optB88-vdW": [0.6, 1.1, 1.8, 3.8, 5.2], "RPBE": [0.52, 1.03, 2.5, 4.4, 5.8], "bonds_at_the_saddle": "H–H 1.01 Å", "log10_prefactor": 13.5}, {"step": "H2* → H2(g)", "times": "3/2", "rev-vdW-DF2": [0.28, 0.28, 11.8, 12.1, 12.3], "r²SCAN+rVV10": [0.3, 0.3, 11.5, 11.9, 12.2], "optB88-vdW": [0.27, 0.27, 11.9, 12.2, 12.4], "RPBE": [0.09, 0.09, 13.0, 13.1, 13.1], "log10_prefactor": 14.6}, {"step": "Sc* → Sc(s)", "reaction_energy_eV": {"rev-vdW-DF2": -0.43, "r²SCAN+rVV10": -0.4, "optB88-vdW": -0.45, "RPBE": -0.41}}, {"step": "Sc(s) + Al* → ScAl(s)", "reaction_energy_eV": {"rev-vdW-DF2": -1.0, "r²SCAN+rVV10": -1.02, "optB88-vdW": -0.94, "RPBE": -0.97}}, {"step": "1/2 ScAl(s) + Al* → 1/2 Al3Sc(s)", "times": "2", "reaction_energy_eV": {"rev-vdW-DF2": -0.53, "r²SCAN+rVV10": -0.54, "optB88-vdW": -0.47, "RPBE": -0.54}}]}, {"dose": "Al(CH3)2Cl", "sum": "6 Al(s) + 3 [Al(CH3)2Cl]2(g) → 3 Al(CH3)Cl2(g) + 9 Al(CH3)*", "steps": [{"step": "[Al(CH3)2Cl]2(g) → 2 Al(CH3)2Cl*", "times": "3", "rev-vdW-DF2": [-1.58, 0.0, 4.4, 2.6, 1.0], "r²SCAN+rVV10": [-1.56, 0.0, 4.7, 3.8, 2.2], "optB88-vdW": [-1.63, 0.0, 4.5, 3.0, 1.4], "RPBE": [-0.25, 0.0, -0.7, -2.5, -3.8]}, {"step": "Al(CH3)2Cl* → Al(CH3)Cl* + CH3*", "times": "6", "rev-vdW-DF2": [-0.13, 0.44, 7.6, 8.4, 8.9], "r²SCAN+rVV10": [-0.2, 0.39, 8.2, 8.9, 9.3], "optB88-vdW": [-0.08, 0.5, 7.0, 7.9, 8.5], "RPBE": [-0.05, 0.58, 6.2, 7.2, 8.0], "bonds_at_the_saddle": "Al–C 2.36 Å", "log10_prefactor": 12.3}, {"step": "Al(CH3)Cl* → Al(CH3)* + Cl*", "times": "3", "rev-vdW-DF2": [0.03, 0.2, 10.8, 11.2, 11.4], "r²SCAN+rVV10": [-0.02, 0.19, 10.9, 11.2, 11.5], "optB88-vdW": [0.04, 0.2, 10.8, 11.2, 11.5], "RPBE": [0.07, 0.16, 11.2, 11.5, 11.7], "bonds_at_the_saddle": "Al–Cl 3.18 Å", "log10_prefactor": 12.9}, {"step": "Al(CH3)Cl* + Cl* → Al(CH3)Cl2*", "times": "3", "rev-vdW-DF2": [0.22, 0.27, 9.5, 10.0, 10.3], "r²SCAN+rVV10": [0.25, 0.33, 8.8, 9.4, 9.8], "optB88-vdW": [0.2, 0.26, 9.5, 10.0, 10.4], "RPBE": [0.23, 0.32, 8.9, 9.5, 9.9], "bonds_at_the_saddle": "Al–Cl 2.98 Å", "log10_prefactor": 12.3}, {"step": "Al(CH3)Cl2* → Al(CH3)Cl2(g)", "times": "3", "rev-vdW-DF2": [1.7, 1.7, -0.7, 2.3, 4.3], "r²SCAN+rVV10": [1.76, 1.76, -1.3, 1.7, 3.9], "optB88-vdW": [1.73, 1.73, -1.0, 2.0, 4.1], "RPBE": [0.78, 0.78, 9.1, 10.3, 11.2], "log10_prefactor": 17.2}, {"step": "Al(s) → Al*", "times": "6", "reaction_energy_eV": {"rev-vdW-DF2": 0.05, "r²SCAN+rVV10": 0.04, "optB88-vdW": -0.02, "RPBE": 0.1}}, {"step": "Al* + CH3* → Al(CH3)*", "times": "6", "rev-vdW-DF2": [-0.27, 0.94, 4.8, 6.4, 7.6], "r²SCAN+rVV10": [-0.29, 1.08, 3.3, 5.3, 6.6], "optB88-vdW": [-0.29, 0.91, 5.1, 6.7, 7.9], "RPBE": [-0.53, 0.86, 5.6, 7.2, 8.3], "bonds_at_the_saddle": "Al–C 3.01 Å", "log10_prefactor": 14.7}]}, {"dose": "H2", "sum": "9 Al(CH3)* → 6 Al(s) + 3 Al* + 9/2 C2H4(g) + 9/2 H2(g)", "steps": [{"step": "Al(CH3)* → Al* + CH3*", "times": "9", "rev-vdW-DF2": [0.27, 1.21, 1.0, 3.1, 4.7], "r²SCAN+rVV10": [0.29, 1.36, -0.7, 1.8, 3.5], "optB88-vdW": [0.29, 1.19, 1.2, 3.3, 4.8], "RPBE": [0.53, 1.39, -0.9, 1.6, 3.3], "bonds_at_the_saddle": "Al–C 3.01 Å", "log10_prefactor": 13.8}, {"step": "CH3* → CH2* + H*", "times": "9", "rev-vdW-DF2": [-0.32, 0.99, 3.8, 5.4, 6.5], "r²SCAN+rVV10": [-0.38, 1.02, 3.5, 5.1, 6.3], "optB88-vdW": [-0.34, 1.04, 3.2, 4.9, 6.1], "RPBE": [-0.17, 1.11, 2.5, 4.3, 5.6], "bonds_at_the_saddle": "C–H 1.59 Å", "log10_prefactor": 14.1}, {"step": "CH2* → CH* + H*", "times": "9", "rev-vdW-DF2": [0.47, 1.29, 1.1, 3.2, 4.7], "r²SCAN+rVV10": [0.41, 1.38, 0.0, 2.3, 4.0], "optB88-vdW": [0.41, 1.29, 1.0, 3.2, 4.7], "RPBE": [0.58, 1.33, 0.6, 2.8, 4.4], "bonds_at_the_saddle": "C–H 1.71 Å", "log10_prefactor": 14.5}, {"step": "2 CH* → C2H2*", "times": "9/2", "rev-vdW-DF2": [-0.45, 0.61, 6.1, 7.3, 8.1], "r²SCAN+rVV10": [-0.24, 0.81, 3.9, 5.5, 6.5], "optB88-vdW": [-0.34, 0.67, 5.4, 6.7, 7.6], "RPBE": [-0.64, 0.54, 6.8, 7.9, 8.6], "bonds_at_the_saddle": "C–C 2.39 Å", "log10_prefactor": 12.6}, {"step": "C2H2* + H* → CH2CH*", "times": "9/2", "rev-vdW-DF2": [0.28, 0.72, 5.4, 6.8, 7.7], "r²SCAN+rVV10": [0.3, 0.78, 4.7, 6.2, 7.2], "optB88-vdW": [0.32, 0.78, 4.8, 6.2, 7.3], "RPBE": [0.27, 0.73, 5.3, 6.6, 7.6], "bonds_at_the_saddle": "C–H 1.44 Å", "log10_prefactor": 13.1}, {"step": "CH2CH* + H* → C2H4*", "times": "9/2", "rev-vdW-DF2": [-0.2, 0.81, 4.3, 5.8, 6.9], "r²SCAN+rVV10": [-0.21, 0.88, 3.6, 5.2, 6.4], "optB88-vdW": [-0.18, 0.85, 3.9, 5.5, 6.6], "RPBE": [-0.33, 0.76, 4.8, 6.3, 7.3], "bonds_at_the_saddle": "C–H 1.74 Å", "log10_prefactor": 13.0}, {"step": "C2H4* → C2H4(g)", "times": "9/2", "rev-vdW-DF2": [0.99, 0.99, 6.5, 8.3, 9.5], "r²SCAN+rVV10": [1.14, 1.14, 4.9, 6.9, 8.3], "optB88-vdW": [0.96, 0.96, 6.8, 8.5, 9.7], "RPBE": [0.26, 0.26, 13.0, 13.1, 13.1], "log10_prefactor": 17.0}, {"step": "2 H* → H2*", "times": "9/2", "values": "as above"}, {"step": "H2* → H2(g)", "times": "9/2", "values": "as above"}, {"step": "Al* → Al(s)", "times": "6", "reaction_energy_eV": {"rev-vdW-DF2": -0.05, "r²SCAN+rVV10": -0.04, "optB88-vdW": 0.02, "RPBE": -0.1}}]}]}, "competing_reactions": {"fastest_steps_of_each_reactant_and_ligand": {"Sc(Me-amd)3*": [{"step": "Sc(Me-amd)3* → Sc(Me-amd)2* + Me-amd*", "values": "as above"}, {"step": "Sc(Me-amd)3* → Sc(CH3NC(CH3)NCH2)(Me-amd)2* + H*", "rev-vdW-DF2": [-0.12, 0.92, 5.3, 6.7, 7.7], "r²SCAN+rVV10": [-0.19, 1.01, 4.3, 5.9, 7.0], "optB88-vdW": [-0.1, 0.97, 4.8, 6.3, 7.3], "RPBE": [0.09, 1.17, 2.7, 4.5, 5.8], "bonds_at_the_saddle": "C–H 1.72 Å", "log10_prefactor": 14.8}, {"step": "Sc(Me-amd)3* + H* → Sc(Me-amd)2* + HMe-amd*", "note": "Its top is the highest of several saddles.", "rev-vdW-DF2": [0.2, 1.28, 0.1, 2.4, 4.1], "r²SCAN+rVV10": [0.21, 1.37, -0.9, 1.6, 3.4], "optB88-vdW": [0.32, 1.36, -0.7, 1.8, 3.6], "RPBE": [-0.02, 1.25, 0.4, 2.7, 4.3], "bonds_at_the_saddle": "Sc–N 2.49 Å, N–H 1.25 Å", "log10_prefactor": 13.7}, {"step": "Sc(Me-amd)3* → Sc(Me-amd)3(g)", "rev-vdW-DF2": [2.61, 2.61, -4.5, 0.2, 3.4], "r²SCAN+rVV10": [2.73, 2.73, -5.7, -0.8, 2.6], "optB88-vdW": [2.78, 2.78, -6.3, -1.3, 2.1], "RPBE": [-0.24, 0.0, 13.0, 13.1, 13.1], "log10_prefactor": 23.1}], "Al(CH3)2Cl*": [{"step": "Al(CH3)2Cl* → Al(CH3)2* + Cl*", "note": "Its lowest proposed path had no saddle. Any further barrier is the height of a pose on that path over the lowest one.", "rev-vdW-DF2": [-0.16, 0.09, 11.3, 11.4, 11.5], "r²SCAN+rVV10": [-0.2, 0.1, 11.2, 11.3, 11.4], "optB88-vdW": [-0.12, 0.13, 10.8, 11.0, 11.2], "RPBE": [-0.07, 0.23, 9.8, 10.2, 10.5], "log10_prefactor": 12.2}, {"step": "Al(CH3)2Cl* → Al(CH3)Cl* + CH3*", "values": "as above"}, {"step": "Al(CH3)2Cl* → Al(CH3)2Cl(g)", "rev-vdW-DF2": [1.43, 1.43, 2.8, 5.3, 7.0], "r²SCAN+rVV10": [1.5, 1.5, 2.1, 4.7, 6.5], "optB88-vdW": [1.48, 1.48, 2.3, 4.9, 6.6], "RPBE": [0.59, 0.59, 11.8, 12.7, 13.1], "log10_prefactor": 17.9}], "H2*": [{"step": "H2* → H2(g)", "values": "as above"}, {"step": "H2* → 2 H*", "note": "Its top is the highest of several saddles.", "rev-vdW-DF2": [-0.59, 0.46, 8.2, 8.9, 9.3], "r²SCAN+rVV10": [-0.71, 0.43, 8.6, 9.2, 9.6], "optB88-vdW": [-0.6, 0.5, 7.8, 8.5, 9.1], "RPBE": [-0.52, 0.52, 7.7, 8.4, 8.9], "bonds_at_the_saddle": "H–H 1.01 Å", "log10_prefactor": 12.9}], "Me-amd*": [{"step": "Me-amd* → CH3CNCH3* + CH3N*", "values": "as above"}, {"step": "Me-amd* → CH3NC(CH3)NCH2* + H*", "rev-vdW-DF2": [-0.08, 1.02, 3.5, 5.1, 6.3], "r²SCAN+rVV10": [-0.15, 1.08, 2.8, 4.6, 5.8], "optB88-vdW": [-0.05, 1.05, 3.2, 4.8, 6.0], "RPBE": [-0.25, 1.16, 2.0, 3.9, 5.2], "bonds_at_the_saddle": "C–H 1.93 Å", "log10_prefactor": 14.1}], "CH3*": [{"step": "CH3* → CH2* + H*", "values": "as above"}, {"step": "CH3* → CH3(g)", "rev-vdW-DF2": [2.17, 2.17, -5.7, -1.9, 0.8], "r²SCAN+rVV10": [2.07, 2.07, -4.6, -1.0, 1.6], "optB88-vdW": [2.15, 2.15, -5.4, -1.6, 1.0], "RPBE": [1.66, 1.66, -0.2, 2.7, 4.6], "log10_prefactor": 17.2}]}, "the_precursor_alone": {"about": "One dose and purge of the precursor on the clean face at 400 °C, in rev-vdW-DF2's simulation.", "gases_given_off_less_taken_up_per_nm2": {"H2(g)": 10, "Sc(Me-amd)3(g)": -0.87, "CH3CHNCH3(g)": 0.34, "HCN(g)": 0.072, "CH3NCCH2(g)": 0.07, "C2H2(g)": 0.026, "C2H4(g)": 0.012}, "left_on_each_nm2": {"N*": 4.7, "C2*": 4.2, "C*": 0.7, "Al*": 0.12}, "one_of_its_routes": "2 Al3Sc(s) + Sc(Me-amd)3(g) → 3 ScAl2(s) + 3 CH3CHNCH3(g) + 3 H2(g) + 3/2 C2* + 3 N*", "steps": [{"step": "Sc(Me-amd)3(g) → Sc(Me-amd)3*", "values": "as above"}, {"step": "Sc(Me-amd)3* → Sc(Me-amd)2* + Me-amd*", "values": "as above"}, {"step": "Sc(Me-amd)2* → Sc(CH3NC(CH3)NCH2)(Me-amd)* + H*", "values": "as above"}, {"step": "Sc(CH3NC(CH3)NCH2)(Me-amd)* → Sc(Me-amd)* + CH3NC(CH3)NCH2*", "values": "as above"}, {"step": "Sc(Me-amd)* → Sc(CH3NC(CH3)NCH2)* + H*", "values": "as above"}, {"step": "Sc(CH3NC(CH3)NCH2)* → Sc* + CH3NC(CH3)NCH2*", "values": "as above"}, {"step": "CH3NC(CH3)NCH2* → CH3CNCH3* + CH2N*", "times": "2", "values": "as above"}, {"step": "Me-amd* → CH3CNCH3* + CH3N*", "values": "as above"}, {"step": "CH3N* → CH2N* + H*", "values": "as above"}, {"step": "CH2N* → HCN* + H*", "times": "3", "values": "as above"}, {"step": "HCN* → CH* + N*", "times": "3", "rev-vdW-DF2": [-0.53, 0.59, 7.3, 8.4, 9.1], "r²SCAN+rVV10": [-0.58, 0.62, 7.1, 8.2, 9.0], "optB88-vdW": [-0.65, 0.53, 8.0, 9.0, 9.6], "RPBE": [-0.47, 0.72, 6.0, 7.3, 8.2], "bonds_at_the_saddle": "C–N 2.14 Å", "log10_prefactor": 13.6}, {"step": "2 CH* → C2H2*", "times": "3/2", "values": "as above"}, {"step": "C2H2* → CHC* + H*", "times": "3/2", "rev-vdW-DF2": [0.38, 1.45, -0.4, 2.0, 3.7], "r²SCAN+rVV10": [0.25, 1.52, -1.2, 1.4, 3.2], "optB88-vdW": [0.35, 1.47, -0.7, 1.8, 3.5], "RPBE": [0.59, 1.52, -1.3, 1.3, 3.1], "bonds_at_the_saddle": "C–H 1.57 Å", "log10_prefactor": 14.7}, {"step": "CHC* → C2* + H*", "times": "3/2", "rev-vdW-DF2": [-0.21, 0.88, 5.0, 6.4, 7.5], "r²SCAN+rVV10": [-0.19, 1.01, 3.7, 5.4, 6.5], "optB88-vdW": [-0.26, 0.89, 4.9, 6.4, 7.4], "RPBE": [-0.07, 0.99, 3.9, 5.5, 6.7], "bonds_at_the_saddle": "C–H 1.58 Å", "log10_prefactor": 14.2}, {"step": "CH3CNCH3* + H* → CH3CHNCH3*", "times": "3", "values": "as above"}, {"step": "CH3CHNCH3* → CH3CHNCH3(g)", "times": "3", "values": "as above"}, {"step": "2 H* → H2*", "times": "3", "values": "as above"}, {"step": "H2* → H2(g)", "times": "3", "values": "as above"}, {"step": "Sc* → Sc(s)", "values": "as above"}, {"step": "Al3Sc(s) → ScAl2(s) + Al*", "times": "2", "reaction_energy_eV": {"rev-vdW-DF2": 0.48, "r²SCAN+rVV10": 0.39, "optB88-vdW": 0.41, "RPBE": 0.42}}, {"step": "1/2 Sc(s) + Al* → 1/2 ScAl2(s)", "times": "2", "reaction_energy_eV": {"rev-vdW-DF2": -0.8, "r²SCAN+rVV10": -0.86, "optB88-vdW": -0.74, "RPBE": -0.82}}]}, "by_thermodynamics": {"about": "Each reactant's most favourable overall reaction by itself or with the film, whatever its rate, among the calculated solids and this network's gases, by rev-vdW-DF2's free energy at 300 °C.", "Sc(Me-amd)3": {"reaction": "16/3 Al3Sc(s) + Sc(Me-amd)3(g) → 4 Al4C3(s) + 1/3 ScH2(s) + 6 ScN(s) + 79/6 H2(g)", "electronic energy, and free energy at 200, 300 and 400 °C with each gas at 1 bar, in eV": {"rev-vdW-DF2": [-13.8, -22.53, -23.66, -24.84], "r²SCAN+rVV10": [-15.39, -24.12, -25.25, -26.43], "optB88-vdW": [-16.66, -25.39, -26.52, -27.7], "RPBE": [-6.73, -15.46, -16.6, -17.77]}, "agreement": "The functionals agree on the sign at 300 °C, where they differ by up to 9.92 eV, or 43% of its mean size."}, "Al(CH3)2Cl": {"reaction": "5/9 Al3Sc(s) + Al(CH3)2Cl(g) → 2/3 Al4C3(s) + 1/3 ScCl3(s) + 2/9 ScH2(s) + 25/9 H2(g)", "electronic energy, and free energy at 200, 300 and 400 °C with each gas at 1 bar, in eV": {"rev-vdW-DF2": [-0.65, -1.58, -1.67, -1.76], "r²SCAN+rVV10": [-0.77, -1.71, -1.79, -1.89], "optB88-vdW": [-0.96, -1.89, -1.98, -2.07], "RPBE": [0.68, -0.25, -0.34, -0.44]}, "agreement": "The functionals agree on the sign at 300 °C, where they differ by up to 1.64 eV, or 113% of its mean size."}, "H2": "none"}, "decomposition_in_the_gas": {"method": "Single points in Gaussian bases in our DFT code, on PBE0-D3(BJ) structures, for the single steps that a search with the learned potential OrbMol-v2 found likeliest. Saddles have transition-state theory's rates, and bonds that break without one a ceiling, from rejoining at every collision. The rates are for 10 Pa of the vapour in 100 Pa of N2, and are forward ones alone, so less is lost where the products rejoin. Surfaces, chains and routes of several steps aren't counted, and can be far faster. Against 5 measured rates of silanes' and aluminium alkyls' eliminations at high pressure, the rates were off by a mean factor of 18.1 in ωB97M-V, 19.8 in PBE0-D3(BJ) and 86.0 in r²SCAN-D4. As free-energy barriers, in ωB97M-V, 8 differences between them of over 0.2 eV (0.68 on average) were 29% off, and 100% had the right sign. So ωB97M-V missed our pass mark (tenfold, with differences under 50% off and 85% right in sign). No transition metal's rate was checked, nor the slowing at low pressure. These rates aren't in the simulation.", "Sc(Me-amd)3": {"fastest_at_400_°C": "Sc(Me-amd)3 → Sc(CH3NC(CH2)NCH3)(Me-amd) + HMe-amd", "log10 of a ceiling on the calculated channels' forward rate per second at 200, 300 and 400 °C": {"ωB97M-V": [-11.9, -6.5, -2.8], "PBE0-D3(BJ)": [-10.9, -5.7, -2.0], "r²SCAN-D4": [-10.8, -5.7, -2.0], "ωB97M(2)": [-12.3, -6.8, -3.0]}}, "Al(CH3)2Cl": {"fastest_at_400_°C": "Al(CH3)2Cl → Al(CH3)Cl + CH3", "doubts": ["Some of these results are doubtful; see the notes after them."], "log10 of a ceiling on the calculated channels' forward rate per second at 200, 300 and 400 °C": {"ωB97M-V": [-21.8, -14.8, -9.9], "PBE0-D3(BJ)": [-19.4, -12.7, -8.2], "r²SCAN-D4": [-18.0, -11.5, -7.2], "ωB97M(2)": [-21.3, -14.4, -9.6], "CCSD(T)": [-20.6, -13.8, -9.1]}, "notes_on_the_results": {"doubts": ["The splitting of Al2(CH3)4Cl2 isn't counted as decomposition. In ωB97M-V, 0.942% of the formula units in 10 Pa are single Al(CH3)2Cl at 100 °C, and 100% at 400 °C. The total lacks their reactions with each other, and the oligomers' own channels."]}}, "H2": {"fastest_at_400_°C": "H2 → 2 H", "log10 of a ceiling on the calculated channels' forward rate per second at 200, 300 and 400 °C": {"ωB97M-V": [-39.8, -31.6, -25.8], "PBE0-D3(BJ)": [-38.0, -30.1, -24.5], "r²SCAN-D4": [-39.4, -31.3, -25.6], "ωB97M(2)": [-39.8, -31.6, -25.8], "CCSD(T)": [-40.2, -31.9, -26.1]}}}}, "simulated_growth": {"about": "Simulated every 25 °C. Growth is the metal's atoms a nm² in the last cycle, and counts from 0.15. It's unlimited, as in chemical vapour deposition, if it's over 30 or if a dose of the precursor by itself still deposits over a quarter as much after 200 to 1,900 s of it, on the shared steps, which lack any traps or routes that this cycle's add. That deposit may then still be changing, by tenfold or more. What one reactant deposits otherwise is named at about that share, and etching is a net loss of the metal. Such rates assume an endless supply of gas. Self-limited growth needn't be saturated, since the cycle may clear the residues that stop a reactant by itself. A window is where growth is self-limited, the metal's share of the deposit is within 9 at.% of the film's, the precursor doesn't go on depositing with its residues, and no foreign solid is named. One is named only if it's favoured at the end of every dose (in unlimited growth, of the precursor's), among the elements and the incomplete set of compounds, nearly all binary, that were calculated. The face also has to hold over one atom a nm² of each of its foreign elements, even if only in whole ligands, so a solid may be favoured within a window too. Of several, the one that gains most for each of its atoms is named, though another may be more stable. All four functionals put every checked deposition from a halide, a carbonyl or RuO4 too far uphill, by about half of its enthalpy's mean size, so a lack of growth, or etching, may be false even where they agree.", "doubt": "As the precursor lands, a ligand already lets go of much of its hold on the metal, so its binding includes that, and its first barriers aren't those of the whole molecule. Whether a search finds such a form is partly chance, and can make similar precursors' binding differ by over 2 eV. The precursor's carbon has no sink in the model's main runs, so any that stays shuts the face, and limits the growth by assumption. A lack of deposition by the precursor alone, or a window's upper end, is therefore no sign that it's stable. In the other limit, if its carbon can also become graphite with no barrier, which may be too easy, the precursor alone first goes on depositing at 625 °C in rev-vdW-DF2. Only bare C atoms and chains become graphite, so any other fragments can jam the face, and delay that by over 100 K. Up to 400 °C the film is etched as ScCl3 in only some functionals (175 to 400 °C in RPBE), so that may be their error. At 175 °C that gas's vapour pressure is about 1e-10 Pa in rev-vdW-DF2, 1e-13 Pa in r²SCAN+rVV10, 1e-13 Pa in optB88-vdW and 1e3 Pa in RPBE. Near or below the simulated amounts of N*, DFT's layers rebuild the face or react, so their saturation is unsure, and a real face may go on reacting.", "rev-vdW-DF2": {"outcomes": {"50 to 75 °C": "no growth of Al3Sc, with solid ScN favoured", "100 to 275 °C": "no growth of Al3Sc, with solid AlN favoured", "300 to 375 °C": "no growth of Al3Sc, with solid AlN favoured; the co-reactant by itself, from the clean face, goes on depositing its own metal", "400 to 500 °C": "the cycles deposit an excess of the co-reactant's metal, with solid AlN favoured; the co-reactant by itself, from the clean face, goes on depositing its own metal", "525 to 550 °C": "the cycles deposit an excess of the co-reactant's metal, off the film's composition, with solid AlN favoured; the co-reactant by itself, from the clean face, goes on depositing its own metal", "575 to 600 °C": "the cycles deposit an excess of the co-reactant's metal, off the film's composition, with solid AlN favoured", "625 to 650 °C": "the cycles deposit an excess of the co-reactant's metal, off the film's composition, with solid C favoured"}, "°C": [100, 150, 200, 250, 300, 350, 400], "Sc in a cycle": [0, 0.01, 0, 0, 0, 0, 0], "Al in a cycle": [0, 0.051, 0, 0.036, 0, 0, 6.3], "Sc from the precursor alone, with no sink for its carbon": [0, 0.0089, 0, 0, 0, 0, 0], "Sc from the precursor alone, if its residues can form solids, and its carbon graphite, with no barrier": [0, 0.027, 0, 0, 0, 0, 0], "atoms from Al(CH3)2Cl alone, in one dose after a long exposure of the clean face": [0, 0, 0, 0, 0.64, 7.8, 30], "still_changing_in_the_last_cycle": "150 to 175 and 225 to 325 °C", "C left in broken ligands by its first dose": [7.1, 6.7, 7.8, 9.0, 9.0, 9.0, 9.0], "at_375_°C_where_the_cycles_give_no_growth": {"left_on_each_nm2": {"N*": 13, "Al*": 13, "C*": 0.17, "C2*": 0.084}, "most_limiting_step": "HCN* → CH* + N*, in the dose and purge of Sc(Me-amd)3. Its barrier on the bare face is 0.59 eV. Made ten times faster both ways, it raises the growth a few cycles later from 0.0011 to 0.0019, the most of 13 tried that pile up no residue. Over the last 20 of 200 more cycles the mean growth is 0.0047 with that haste, and 0.00082 without."}}, "r²SCAN+rVV10": {"outcomes": {"50 to 75 °C": "no growth of Al3Sc, with solid ScN favoured", "100 to 225 °C": "no growth of Al3Sc, with solid AlN favoured", "250 °C": "no growth of Al3Sc, with solid AlN favoured; the co-reactant by itself, from the clean face, goes on depositing its own metal", "275 to 575 °C": "the cycles deposit an excess of the co-reactant's metal, with solid AlN favoured; the co-reactant by itself, from the clean face, goes on depositing its own metal", "600 to 650 °C": "the cycles deposit an excess of the co-reactant's metal, off the film's composition, with solid AlN favoured; the co-reactant by itself, from the clean face, goes on depositing its own metal"}, "°C": [100, 150, 200, 250, 300, 350, 400], "Sc in a cycle": [0, 0, 0.0073, 0, 0, 0, 0], "Al in a cycle": [0, 0, 0.4, 0.83, 2.4, 14, 170], "Sc from the precursor alone, with no sink for its carbon": [0, 0, 0.011, 0, 0, 0, 0], "Sc from the precursor alone, if its residues can form solids, and its carbon graphite, with no barrier": [0, 0, 0.01, 0, 0, 0, 0], "atoms from Al(CH3)2Cl alone, in one dose after a long exposure of the clean face": [0, 0, 0, 0.27, 5.2, 84, 66], "still_changing_in_the_last_cycle": "175 to 200 °C", "C left in broken ligands by its first dose": [7.2, 7.1, 6.7, 8.6, 8.8, 8.7, 8.7], "at_250_°C_where_the_cycles_give_no_growth": {"left_on_each_nm2": {"Al*": 14, "N*": 9.4, "Al(CH3)*": 1.6, "C*": 1.3}, "most_limiting_step": "The face is still slowly filling with N, of which the doses remove less than they bring."}}, "optB88-vdW": {"outcomes": {"50 to 100 °C": "no growth of Al3Sc, with solid ScN favoured", "125 to 200 °C": "no growth of Al3Sc, with solid AlN favoured", "225 to 275 °C": "no growth of Al3Sc, with solid ScN favoured", "300 to 325 °C": "no growth of Al3Sc, with solid ScN favoured; the co-reactant by itself, from the clean face, goes on depositing its own metal", "350 to 375 °C": "no growth of Al3Sc, with solid AlN favoured; the co-reactant by itself, from the clean face, goes on depositing its own metal", "400 to 550 °C": "the cycles deposit an excess of the co-reactant's metal, with solid AlN favoured; the co-reactant by itself, from the clean face, goes on depositing its own metal", "575 °C": "the cycles deposit an excess of the co-reactant's metal, with solid AlN favoured", "600 to 650 °C": "the cycles deposit an excess of the co-reactant's metal, off the film's composition, with solid AlN favoured"}, "°C": [100, 150, 200, 250, 300, 350, 400], "Sc in a cycle": [0, 0, 0, 0, -0.033, -0.013, 0], "Al in a cycle": [0, 0.015, 0, -0.14, -0.098, -0.037, 1.1], "Sc from the precursor alone, with no sink for its carbon": [0, 0.0079, 0, 0, 0, 0, 0], "Sc from the precursor alone, if its residues can form solids, and its carbon graphite, with no barrier": [0, 0.019, 0, 0, 0, 0, 0], "atoms from Al(CH3)2Cl alone, in one dose after a long exposure of the clean face": [0, 0, 0, 0.02, 0.67, 6.6, 23], "still_changing_in_the_last_cycle": "150, 250, 300 and 400 °C", "C left in broken ligands by its first dose": [7.0, 6.8, 7.8, 9.2, 9.0, 9.0, 9.0], "at_375_°C_where_the_cycles_give_no_growth": {"left_on_each_nm2": {"Al*": 8.2, "N*": 6.9, "C2*": 2.8, "C*": 0.99}}}, "RPBE": {"outcomes": {"50 to 75 °C": "no growth of Al3Sc, with solid ScCl3 favoured", "100 to 150 °C": "no growth of Al3Sc, with solid C favoured", "175 to 200 °C": "etching, with solid C favoured", "225 °C": "etching", "250 to 650 °C": "etching; a dose converts or removes nearly all of the main solid within reach, so the amounts may depend on that assumed depth"}, "°C": [100, 150, 200, 250, 300, 350, 400], "Sc in a cycle": [-0.021, -0.12, -0.74, -3.8, -3.8, -3.8, -3.8], "Al in a cycle": [-0.065, -0.37, -2.2, -11, -11, -11, -11], "Sc from the precursor alone, with no sink for its carbon": [0, 0, 0, 0, 0, 0, 0], "Sc from the precursor alone, if its residues can form solids, and its carbon graphite, with no barrier": [0, 0, 0, 0, 0, 0, 0], "still_changing_in_the_last_cycle": "75 to 100 °C", "where_the_film_loses_almost_only_Al,_which_can't_last": "50 °C", "C left in broken ligands by its first dose": [0, 0, 0, 0, 0, 0, 0], "at_150_°C_where_the_cycles_give_no_growth": {"left_on_each_nm2": {"CH2*": 6.8, "C2H2*": 1.4, "ScCl3*": 0.79, "H*": 0.31}}}, "rev-vdW-DF2, if every adsorbate crowds every other": {"50 to 250 °C": "no growth of Al3Sc, with solid ScN favoured", "275 to 475 °C": "etching, with solid ScN favoured", "500 °C": "etching, with solid ScN favoured; a dose converts or removes nearly all of the main solid within reach, so the amounts may depend on that assumed depth", "525 to 650 °C": "etching, with solid C favoured; a dose converts or removes nearly all of the main solid within reach, so the amounts may depend on that assumed depth"}, "rev-vdW-DF2, if a metal atom can join or leave the film with one halogen, as at a kink": {"50 °C": "no growth of Al3Sc, with solid ScN favoured", "75 to 275 °C": "no growth of Al3Sc, with solid AlN favoured", "300 to 375 °C": "no growth of Al3Sc, with solid AlN favoured; the co-reactant by itself, from the clean face, goes on depositing its own metal", "400 to 500 °C": "the cycles deposit an excess of the co-reactant's metal, with solid AlN favoured; the co-reactant by itself, from the clean face, goes on depositing its own metal", "525 to 550 °C": "the cycles deposit an excess of the co-reactant's metal, off the film's composition, with solid AlN favoured; the co-reactant by itself, from the clean face, goes on depositing its own metal", "575 to 600 °C": "the cycles deposit an excess of the co-reactant's metal, off the film's composition, with solid AlN favoured", "625 to 650 °C": "the cycles deposit an excess of the co-reactant's metal, off the film's composition, with solid C favoured"}}, "one_simulated_cycle": {"about": "Cycle 100 of rev-vdW-DF2's simulation at 400 °C, on each nm². Only the largest amounts are given.", "doses": [{"dose": "Sc(Me-amd)3", "gases_given_off_less_taken_up": {"H2(g)": 0.036}, "left_after_its_purge": {"Al*": 14, "N*": 13, "C*": 0.17, "C2*": 0.14}, "change_in_solids": {}}, {"dose": "Al(CH3)2Cl", "gases_given_off_less_taken_up": {"Al(CH3)2Cl(g)": -5700, "Al(CH3)Cl2(g)": 2800, "Al(CH3)3(g)": 2800, "CH3(g)": 54, "AlCl(g)": 18, "AlH(CH3)2(g)": 5.2, "H2(g)": 2.5}, "left_after_its_purge": {"Al*": 14, "N*": 13, "Al(CH3)*": 3.0, "C2*": 0.96, "C*": 0.11}, "change_in_solids": {"Al(s)": 4.1}}, {"dose": "H2", "gases_given_off_less_taken_up": {"C2H2(g)": 1.1, "Al(CH3)3(g)": 0.77, "H2(g)": -0.21, "C2H4(g)": 0.035, "AlH(CH3)2(g)": 0.02, "CH3(g)": 0.0086, "HCN(g)": 0.0052}, "left_after_its_purge": {"Al*": 14, "N*": 13, "C*": 0.24, "C2*": 0.091}, "change_in_solids": {"Al(s)": 2.2}}]}, "simulated_window_up_to_400_°C": {"rev-vdW-DF2": "none", "r²SCAN+rVV10": "none", "optB88-vdW": "none", "RPBE": "none", "agreement": "No functional has one.", "rev-vdW-DF2, if every adsorbate crowds every other": "none", "rev-vdW-DF2, if a metal atom can join or leave the film with one halogen, as at a kink": "none"}}